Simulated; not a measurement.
{"formula": "Bi2Mo3O12", "space_group": "P2_1/c", "property": "relaxed structure and ground state", "method": {"name": "BEEF-vdW", "program": "VASP 6.6.1", "in_general": "The crystal is relaxed with density functional theory in VASP, a plane-wave PAW code, using BEEF-vdW, a nonlocal van der Waals functional that was trained on molecules, solids and surfaces, with spin. DFT starts from a learned potential's guess (PET-MAD or PET-OMat) where that lies near the starting structure, and from the starting structure too where the guess goes far. A few collinear magnetic orders are tried wherever a moment survives, and the relaxation keeps the starting symmetry unless such an order lowers it. All this is at 0 K, for perfectly ordered crystals, without zero-point energy, spin–orbit coupling or a Hubbard U. VASP gives the energies, forces and stresses, and our own optimiser moves the atoms and the cell, with the stress corrected for the finite cutoff.", "caveats": ["Spin–orbit coupling, which is left out, may narrow this gap. In our tests on 266 insulators with bismuth, pooled over methods from PBE and r²SCAN to hybrids and G₀W₀, it took 0.45 eV off the gap in the median, and up to 1.7."]}, "structure": {"cell": {"a": 7.613, "b": 12.198, "c": 11.947, "beta": 108.55}, "sites": [["Bi", "4e", 0.0983, 0.1326, 0.4244], ["Bi", "4e", 0.2621, 0.6322, 0.7348], ["Mo", "4e", 0.0704, 0.6403, 0.4091], ["Mo", "4e", 0.2402, 0.111, 0.7634], ["Mo", "4e", 0.4139, 0.6225, 0.0857], ["O", "4e", 0.0723, 0.196, 0.8069], ["O", "4e", 0.0533, 0.0627, 0.2223], ["O", "4e", 0.0992, 0.2276, 0.0653], ["O", "4e", 0.1703, 0.5678, 0.5461], ["O", "4e", 0.1224, 0.0454, 0.6227], ["O", "4e", 0.2362, 0.7033, 0.1265], ["O", "4e", 0.239, 0.7259, 0.3823], ["O", "4e", 0.2922, 0.5425, 0.9607], ["O", "4e", 0.3159, 0.0121, 0.8688], ["O", "4e", 0.4045, 0.1893, 0.4525], ["O", "4e", 0.4796, 0.0347, 0.2979], ["O", "4e", 0.4394, 0.1856, 0.7544]], "relaxed_in": "BEEF-vdW", "starting_structure": "a calculated one from the Materials Project", "before_relaxation": {"space_group": "P2_1/c", "cell": {"a": 7.695, "b": 11.408, "c": 11.848, "beta": 114.31}, "sites": [["Bi", "4e", 0.093, 0.1293, 0.4224], ["Bi", "4e", 0.2611, 0.6328, 0.7582], ["Mo", "4e", 0.0477, 0.6154, 0.4189], ["Mo", "4e", 0.2594, 0.1318, 0.7952], ["Mo", "4e", 0.4239, 0.6484, 0.1069], ["O", "4e", 0.0471, 0.2075, 0.8012], ["O", "4e", 0.059, 0.0517, 0.2384], ["O", "4e", 0.1244, 0.2119, 0.0769], ["O", "4e", 0.1421, 0.5485, 0.5752], ["O", "4e", 0.1526, 0.0575, 0.6535], ["O", "4e", 0.22, 0.6961, 0.1464], ["O", "4e", 0.2328, 0.7074, 0.4279], ["O", "4e", 0.297, 0.5578, 0.9777], ["O", "4e", 0.3105, 0.0272, 0.9056], ["O", "4e", 0.3785, 0.2068, 0.4307], ["O", "4e", 0.4579, 0.0479, 0.2802], ["O", "4e", 0.4831, 0.1889, 0.7897]]}}, "values": {"volume_Å3_per_atom": 15.47, "density_g_per_cm3": 5.67, "formation_energy_eV_per_atom": -1.811, "band_gap_eV": 2.88, "least_direct_gap_eV": 2.98, "magnetic_order": "none"}, "notes_on_the_results": {"notes": ["Relaxed Bi₂Mo₃O₁₂: space group P2_1/c, 68 atoms in the primitive cell, 15.47 Å³ per atom, 5.67 g/cm³", "Neighbours: Bi1 has 8 O at 2.35 to 2.69 Å [BiO₈ triangular dodecahedron]. Bi2 has 8 O at 2.28 to 2.85 Å. Mo1, Mo2 and Mo3 have 4 O at 1.71 to 1.86 Å [MoO₄ tetrahedron, angles 105 to 121°]. O1, O5, O6 and O8 have 1 Mo at 1.78 to 1.86 Å and 2 Bi at 2.36 to 2.85 Å. O2 has 1 Mo at 1.82 Å and 2 Bi at 2.48 and 2.84 Å. O3, O4, O7, O10 and O12 have 1 Mo at 1.76 to 1.80 Å and 1 Bi at 2.28 to 2.52 Å (Mo–O–Bi 130 to 139°). O9 has 1 Mo at 1.71 Å. O11 has 1 Mo at 1.74 Å and 1 Bi at 2.58 Å (Mo–O–Bi 144°). The shortest Bi–Mo distance is 3.70 Å and Mo–Mo 3.94 Å.", "DFT ends in this structure both from the starting structure and from a learned potential's guess.", "Formation energy: −1.811 eV per atom, from rhombohedral Bi (space group R-3m), bcc Mo (space group Im-3m) and O₂ molecules.", "Magnetism: no moments survive from a start with parallel spins.", "Band gap (BEEF-vdW): 2.88 eV, indirect, from a point near k = (0.21, 0, −0.33) to the zone-boundary point k = (0.5, 0, 0). The least direct gap is 2.98 eV, at the zone-boundary point k = (0.5, 0, 0). Spin–orbit coupling, which is left out, may narrow this gap. In our tests on 266 insulators with bismuth, pooled over methods from PBE and r²SCAN to hybrids and G₀W₀, it took 0.45 eV off the gap in the median, and up to 1.7. Here k is in the reciprocal axes of the conventional cell."]}, "run_times": {"this_calculation": ["The learned potential PET-MAD, first guess at the structure, which DFT may not use (68 atoms): 33 s on 4 vCPUs (AMD EPYC).", "VASP, BEEF-vdW single point, 3 runs (68 atoms): from 8.6 min (6 k-points, spin-polarised, light settings) to 25 min (20 k-points) on 32 vCPUs, summing to 45 min.", "The learned potential PET-OMat, finite-difference Hessian to precondition DFT's relaxation, 3 runs (68 atoms): 23 to 31 s each on 4 vCPUs (AMD EPYC), summing to 78 s.", "VASP, BEEF-vdW relaxation, 3 runs (68 atoms): from 24 min (4 k-points, 3 steps) to 98 min (4 k-points, 18 steps) on 32 vCPUs, summing to 3.2 h.", "VASP, BEEF-vdW single point with band energies (68 atoms, 12 k-points, bands at 39 k-points): 69 min on 32 vCPUs (AMD EPYC).", "Together these used 163 vCPU-hours."]}}